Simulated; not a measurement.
{"formula": "Sr8PtN4", "space_group": "R-3m", "property": "optical response and colour of a metal", "method": {"name": "r²SCAN+rVV10", "program": "dft", "known_error": "In our tests on 21 metals, its reflectance near 633 nm missed the measured one by 4 percentage points in the median, but by 19 to 28 in copper, TiN and AuAl₂, and in an earlier test by 38 in VN."}, "notes": ["The spectrum is that of independent particles, without local fields or spin–orbit coupling. The free electrons' damping isn't calculated, but taken as 0.1 eV. The transitions between bands are smeared by 0.1 eV, and their lifetimes, which would smooth peaks and dips, are left out.", "A reflectance is a flat surface's at normal incidence, and the colour is that of its mirror reflection in daylight. They and ε are means over polarisations. The film is free-standing and has that mean ε, and the sunlight is AM1.5G. The sphere is far smaller than the wavelength, and a value for a range is a mean over photon energy."], "caution": "Some of these results are doubtful; see the notes after them.", "structure": {"cell": {"a": 7.644, "c": 21.09}, "sites": [["Sr", "6c", 0, 0, 0.229], ["Sr", "18h", 0.1645, 0.8355, 0.1014], ["Pt", "3a", 0, 0, 0], ["N", "3b", 0, 0, 0.5], ["N", "9d", 0.5, 0, 0.5]], "relaxed_in": "r²SCAN+rVV10", "starting_structure": "a calculated one from the Alexandria database"}, "values": {"unscreened_plasma_energy_of_free_electrons_eV": null, "polarisation_of_plasmon_and_onset": "none, as they are those of the mean ε", "lowest_plasmon_eV": null, "interband_onset_eV": null, "reflectance_percent": {"450 nm": 28, "550 nm": 25, "633 nm": 27, "650 nm": 27}, "permittivity_at_633_nm": {"ε1": 6.0, "ε2": 5.9}, "interband_ε2": {"0.5 eV": 12, "0.75 eV": 7.5, "1 eV": 5.5, "1.25 eV": 4.3, "1.5 eV": 3.9, "2 eV": 5.9, "3 eV": 6.7, "5 eV": 2.8}, "colour_CIELAB": {"L*": 58, "a*": 4, "b*": -4, "C*": 5}, "sunlight_absorbed_by_an_opaque_piece_percent": 72, "daylight_through_a_10_nm_film_percent": 57, "width_of_hyperbolic_range_eV": 0.0, "absorption_of_a_small_sphere_in_water_um2_per_um3": {"400 to 700 nm": 14, "700 to 1350 nm": 7.2}, "mean_interband_ε2_from_800_to_2500_nm": 6.1}, "ground_state": {"method": "r²SCAN+rVV10", "program": "dft", "energy_above_hull_meV_per_atom": 19, "magnetic_order": "none"}, "notes_on_the_results": {"notes": ["In this method it is a semimetal, whose few free carriers depend on how the Fermi level is smeared. Their plasma energy comes out about 1.0 eV (1.1 across c and 0.7 along c), which is too rough to count as a value, and the plasmon gets none either.", "Up to 8 eV, the mean ε₂ of the transitions between bands has a local peak of 7.5 at 3.2 eV. It is already over 1 at 0.3 eV, the lowest energy that is looked at, so no onset is given.", "At 633 nm, depending on the polarisation, it reflects 25% across c and 31% along c, a contrast of 7 points by the unrounded values.", "Between 0.5 and 5 eV, a small sphere of it in water absorbs with its most prominent peak at 4.76 eV, where its cross-section for each volume is 74 μm² per μm³ and ε is −0.55 + 1.9i for the polarisation that absorbs most. The sphere's plasmon needs ε₁ near −3.5 and a small ε₂.", "From 3.61 eV to 4.06 eV, ε₁ is negative for one polarisation and positive for another, and that is the widest of several such stretches. But to count as hyperbolic it has to be larger in size than ε₂ in both, and no such range is 0.05 eV wide. Within that stretch it comes nearest at 3.84 eV, where ε is 2.2 + 4.9i across c and −2.2 + 5.2i along c.", "The remaining notes are on the crystal's structure and ground state.", "The ground state's bands, in r²SCAN+rVV10, touch or overlap only slightly, and that functional can close a real gap."]}, "run_times": {"this_property": ["r²SCAN+rVV10 single point with independent-particle optics (13 atoms, 200 k-points, 142 empty bands): 28 min on 16 vCPUs (AMD EPYC)."]}}